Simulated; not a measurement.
{"material": "amorphous Si₇₅C₂₅ at 2.482 g/cm³", "family": "covalent amorphous films", "design": {"base": "Si", "second": "C", "second_percent": 25, "third": null, "third_percent": 0, "fourth": null, "fourth_percent": 0, "packing": 102}, "nominal_atomic_percent": {"C": 25.0, "Si": 75.0}, "method": "One cell of this glass, which learned potentials quenched from the melt and DFT then relaxed. One cell's values scatter about the glass's. Springs hindered gas molecules from forming while it was hot, and where there is Si they also hinder any O from bonding to C or H. The density is an input. So fast a quench leaves far more dangling bonds than a real film has, and the composition may really crystallise or unmix. VASP then calculated the cells in r²SCAN+rVV10 at one k-point, without spin. A cell counts as relaxed if no force is over 0.15 eV/Å. A learned potential proposes how the ions follow a strain or a field, and directions in which it slides are pinned. That can leave one cell's modulus a fifth too high. The moduli are Voigt's averages, an upper bound. Neighbours are counted within 0.4 Å of the sum of their covalent radii but not across four-membered rings, and their means are over the atoms other than hydrogen. The mean bond length averages each kind of bond's median, and leaves out bonds to hydrogen. The formation energy is from the elements' crystals and molecules, whose runs had their own cutoff and k-meshes, with no correction. The electrons' responses are plain r²SCAN's. The spectrum is of independent electrons on a finer mesh, with the empty bands raised by HSE06's shift. The index is at 633 nm, from ε∞ in a finite field, with that spectrum's dispersion. A defect's absorption can pull a cell's index below √ε∞.", "check_against_measurements": {"summary": "Against measurements on deposited films, at their measured densities, this method's mean error, and its root-mean-square error in a change, were: Young's modulus 15% high and 31% (9 cases, and 4 with no value); index 31% high and 76% (10 cases, and 7 with no value); dielectric constant κ 4% low and 23% (13 cases, and 1 with no value). Over amorphous materials of all sorts, they were 1% high and 2% for 50 bond lengths, and 1% high and 13% for 53 coordination numbers. The index did no better than predicting no change. No formation energy or thermal conductivity was compared.", "properties": {"Young's modulus": {"bar": "missed, with an error in a change of 31%, against a bar of 22% and 143% for predicting no change", "least_change_taken_as_resolved": "37%"}, "dielectric constant κ": {"bar": "missed, with an error in a change of 23%, against a bar of 15% and 40% for predicting no change", "least_change_taken_as_resolved": "27%"}, "mean bond length": {"bar": "missed, with an error in a change of 2.7% among films, against a bar of 2% and 22% for predicting no change", "least_change_taken_as_resolved": "4%"}, "mean coordination number": {"bar": "missed, with an error in a change of 13% (15% among films), against a bar of 10% and 69% for predicting no change", "least_change_taken_as_resolved": "17%"}}, "failed": {"refractive index": "an error in a change of 76%, against a bar of 3.5% and 18% for predicting no change"}}, "atoms_in_the_cell": {"C": 25, "Si": 75}, "density_g_per_cm3": 2.482, "youngs_modulus_gpa": 143.455, "mean_coordination": 3.92, "mean_bond_length_angstrom": 2.146, "formation_energy_ev_per_atom": 0.251, "pressure_gpa": -2.139, "bulk_modulus_gpa": 84.241, "shear_modulus_gpa": 58.978, "failures": [], "structure_from_the_learned_potential": {"cubic_cell_side_angstrom": 11.721, "positions_angstrom": {"C": [[10.272, 2.445, 4.213], [4.138, 8.971, 3.059], [2.139, 10.108, 4.961], [4.323, 10.658, 0.629], [10.893, 11.074, 5.235], [3.915, 5.176, 5.105], [3.043, 3.33, 2.75], [0.21, 8.522, 6.683], [2.594, 4.872, 0.238], [3.891, 0.309, 3.241], [4.809, 5.975, 2.334], [1.738, 5.913, 2.58], [2.834, 1.764, 0.705], [7.117, 5.387, 4.198], [5.566, 2.903, 3.679], [10.061, 5.2, 3.105], [1.173, 1.099, 3.589], [0.957, 3.971, 4.674], [5.393, 3.76, 0.538], [0.267, 3.301, 1.68], [8.021, 3.241, 2.089], [5.923, 1.014, 1.097], [7.683, 6.02, 1.145], [1.63, 10.301, 1.78], [3.211, 7.802, 0.336]], "Si": [[11.508, 3.301, 9.873], [6.91, 10.961, 7.807], [7.098, 7.626, 8.109], [0.344, 9.613, 5.209], [6.111, 10.875, 1.392], [8.742, 5.341, 11.396], [5.804, 8.535, 9.822], [2.445, 4.688, 3.86], [4.239, 11.197, 10.541], [2.351, 0.895, 10.861], [2.177, 11.276, 3.413], [9.15, 10.597, 4.565], [0.865, 11.097, 0.141], [2.829, 8.471, 4.346], [7.618, 4.274, 9.543], [1.642, 0.894, 7.067], [3.135, 6.261, 1.426], [7.757, 4.347, 5.66], [5.326, 4.851, 3.851], [3.907, 2.112, 3.88], [1.004, 6.383, 9.42], [11.199, 3.772, 3.325], [5.845, 5.573, 0.82], [3.096, 10.712, 6.581], [8.288, 5.006, 2.673], [0.891, 4.984, 1.082], [1.788, 2.217, 9.012], [6.797, 5.293, 7.586], [9.25, 9.723, 10.823], [5.095, 10.587, 3.582], [9.311, 2.608, 9.185], [2.319, 8.186, 10.384], [0.365, 9.412, 10.303], [7.168, 9.356, 11.694], [11.109, 0.762, 3.954], [8.684, 2.035, 3.324], [5.6, 8.054, 6.37], [11.12, 9.508, 8.006], [9.516, 1.607, 7.144], [11.03, 2.522, 0.292], [3.575, 3.483, 0.95], [3.473, 6.854, 6.043], [0.962, 7.369, 3.377], [8.462, 1.237, 10.833], [8.826, 3.121, 0.436], [10.583, 6.573, 4.152], [11.677, 5.131, 5.818], [1.677, 2.232, 2.144], [11.085, 6.087, 11.266], [6.923, 7.229, 4.601], [2.97, 5.363, 10.198], [1.05, 6.924, 7.052], [8.885, 8.286, 3.886], [5.462, 7.661, 2.835], [7.584, 7.841, 1.721], [1.776, 2.218, 5.074], [6.265, 2.669, 1.865], [4.477, 4.878, 6.961], [8.746, 9.364, 8.448], [10.804, 8.354, 0.243], [5.674, 3.208, 10.436], [7.792, 0.394, 6.011], [4.115, 0.606, 1.408], [3.757, 9.516, 8.956], [6.935, 2.293, 4.858], [4.638, 6.939, 10.989], [9.94, 3.452, 5.812], [5.398, 10.356, 5.992], [9.452, 11.701, 2.486], [11.173, 11.676, 7.008], [3.284, 9.36, 1.374], [10.175, 11.708, 0.257], [0.147, 9.208, 2.29], [6.119, 0.955, 10.911], [3.755, 3.621, 8.867]]}}, "structure_relaxed_by_dft": {"cubic_cell_side_angstrom": 11.721, "positions_angstrom": {"C": [[10.26, 2.433, 4.211], [4.159, 8.979, 3.107], [2.138, 10.106, 4.978], [4.369, 10.645, 0.648], [10.91, 11.061, 5.251], [3.917, 5.165, 5.11], [3.041, 3.322, 2.726], [0.163, 8.487, 6.696], [2.572, 4.905, 0.252], [3.907, 0.307, 3.251], [4.802, 5.98, 2.358], [1.736, 5.908, 2.617], [2.825, 1.749, 0.69], [7.125, 5.383, 4.197], [5.567, 2.9, 3.675], [10.075, 5.209, 3.071], [1.173, 1.092, 3.58], [0.949, 3.944, 4.651], [5.378, 3.758, 0.534], [0.249, 3.288, 1.653], [8.02, 3.248, 2.084], [5.935, 1.025, 1.082], [7.64, 6.028, 1.139], [1.672, 10.295, 1.778], [3.237, 7.817, 0.402]], "Si": [[11.596, 3.399, 9.691], [6.867, 11.07, 7.834], [7.146, 7.611, 8.122], [0.34, 9.584, 5.176], [6.152, 10.894, 1.435], [8.689, 5.383, 11.389], [5.841, 8.535, 9.833], [2.446, 4.668, 3.863], [4.266, 11.178, 10.56], [2.383, 0.852, 10.833], [2.193, 11.281, 3.413], [9.171, 10.601, 4.531], [0.959, 10.963, 0.077], [2.829, 8.476, 4.361], [7.618, 4.307, 9.535], [1.654, 0.896, 7.051], [3.134, 6.262, 1.474], [7.779, 4.327, 5.641], [5.332, 4.843, 3.847], [3.907, 2.113, 3.867], [0.541, 5.857, 9.407], [11.19, 3.742, 3.305], [5.814, 5.554, 0.847], [3.113, 10.721, 6.575], [8.276, 5.014, 2.665], [0.885, 4.993, 1.139], [1.846, 2.2, 8.998], [6.841, 5.29, 7.56], [9.268, 9.867, 10.779], [5.126, 10.599, 3.611], [9.322, 2.645, 9.141], [2.441, 8.128, 10.41], [0.382, 9.187, 10.277], [7.216, 9.427, 11.686], [11.115, 0.751, 3.963], [8.676, 2.025, 3.311], [5.634, 8.034, 6.403], [11.096, 9.488, 8.026], [9.521, 1.59, 7.129], [11.022, 2.626, 0.208], [3.554, 3.484, 0.932], [3.473, 6.865, 6.049], [0.948, 7.376, 3.388], [8.476, 1.282, 10.82], [8.806, 3.169, 0.415], [10.574, 6.571, 4.164], [11.648, 5.087, 5.792], [1.668, 2.225, 2.123], [10.98, 6.192, 11.453], [6.901, 7.223, 4.622], [2.821, 5.492, 10.217], [0.914, 6.847, 7.092], [8.853, 8.284, 3.878], [5.481, 7.677, 2.847], [7.551, 7.865, 1.673], [1.771, 2.205, 5.057], [6.26, 2.676, 1.854], [4.511, 4.859, 6.941], [8.728, 9.412, 8.423], [10.744, 8.458, 0.314], [5.678, 3.233, 10.432], [7.808, 0.37, 5.974], [4.122, 0.603, 1.412], [3.821, 9.507, 8.954], [6.93, 2.27, 4.864], [4.659, 6.985, 11.04], [9.944, 3.433, 5.817], [5.423, 10.354, 6.016], [9.466, 11.717, 2.436], [11.192, 11.667, 7.035], [3.326, 9.374, 1.423], [10.315, 0.096, 0.22], [0.174, 9.215, 2.316], [6.132, 0.962, 10.876], [3.73, 3.724, 8.925]]}}, "run_times": ["melt and quenches on learned NEPs in LAMMPS, and an anneal on PET-MAD-S 1.6, 6 runs (100 atoms): 2,266 to 4,812 s each on 4 vCPUs (AMD EPYC, Intel Xeon).", "r²SCAN+rVV10 relaxation in VASP, 6 runs (100 atoms): 449 to 800 s each on 16 vCPUs (AMD EPYC).", "r²SCAN response to a field in VASP, 3 runs (100 atoms): 2,008 to 3,199 s each on 16 vCPUs (AMD EPYC).", "r²SCAN+rVV10 force constants in VASP, 3 runs (100 atoms): 525 to 840 s each on 16 vCPUs (AMD EPYC, Intel Xeon).", "r²SCAN+rVV10 elastic constants in VASP, 6 runs (100 atoms): 735 to 1,519 s each on 16 vCPUs (AMD EPYC).", "HSE06 levels in VASP, 4 runs (100 atoms): 83 to 126 s each on 16 vCPUs (AMD EPYC, Intel Xeon).", "r²SCAN optical spectrum in VASP, 4 runs (100 atoms): 379 to 567 s each on 16 vCPUs (AMD EPYC, Intel Xeon).", "r²SCAN response to a field in VASP, with no result: 12,510 s on 16 vCPUs (AMD EPYC)."]}